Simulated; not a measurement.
{"formula": "As2Se3", "space_group": "C2/m", "property": "effective masses", "method": {"name": "HSE06 with spin–orbit coupling and without phonons, as the bare bands' conductivity masses, averaged over each edge's carriers at 300 K", "program": "dft", "known_error": "In our tests on 15 crystals without moments and with gaps over 1 eV, HSE06's electron masses were typically 10% from the measured ones, while holes' are less sure."}, "notes": ["Coordinates of k are in the reciprocal axes of the conventional cell.", "The remaining notes are on the crystal's structure and ground state.", "The measured crystal that matches it was made under high pressure, and may be only metastable at normal pressure.", "A real form can lie above another if it is made at high pressure or temperature. DFT can also misrank two forms, as r²SCAN puts rutile above anatase, and hcp Co above bcc."], "caution": "The crystal's structure or ground state is in some doubt; see the notes after the results.", "structure": {"cell": {"a": 13.679, "b": 3.734, "c": 9.502, "beta": 94.74}, "sites": [["As", "4i", 0.1154, 0, 0.4328], ["As", "4i", 0.2955, 0, 0.8623], ["Se", "4i", 0.1309, 0, 0.9661], ["Se", "4i", 0.2728, 0, 0.3346], ["Se", "4i", 0.4665, 0, 0.7111]], "relaxed_in": "r²SCAN+rVV10", "starting_structure": "a measured one from the Crystallography Open Database"}, "values": {"electron_mass_mₑ": 0.18, "electron_mass_in_the_lightest_direction_mₑ": 0.1, "electron_mass_in_the_heaviest_direction_mₑ": 4.3, "electron_density_of_states_mass_mₑ": 0.65, "effective_density_of_conduction_states_at_300_K_per_cm3": 1.3e+19, "hole_mass_mₑ": 0.61, "hole_mass_in_the_lightest_direction_mₑ": 0.42, "hole_mass_in_the_heaviest_direction_mₑ": 1.6, "hole_density_of_states_mass_mₑ": 2.3, "effective_density_of_valence_states_at_300_K_per_cm3": 8.9e+19}, "measured": ["Measured on As2Se3 (phase not stated): electron mass 0.36 m_e."], "ground_state": {"method": "r²SCAN+rVV10", "program": "dft", "energy_above_hull_meV_per_atom": 14, "magnetic_order": "none"}, "notes_on_the_results": {"notes": ["Electrons at 300 K, from the DFT code's levels in HSE06, with spin–orbit coupling. The sums are on a k-mesh of 17,280 points, which is filled where there are carriers. HSE06's levels were found at 145 distinct points, and give a gap of 1.03 eV. The electrons lie in one valley at the zone-boundary point k = (1, 0, −0.5).", "Over all their valleys, the conductivity mass is 0.10 mₑ along b, 0.16 at 4° from the normal to the ab plane and 4.34 at 4° from a, with a harmonic mean of 0.18. The density-of-states mass is 0.65 mₑ, and so the complexity factor is 6.8, which is that mass over the conductivity mass's harmonic mean in all three directions, both unrounded, to the power 3/2. Among the calculated states within 0.1 eV of the edge, the next band lies at least 0.17 eV higher at the same wavevector.", "Holes at 300 K, from the DFT code's levels in HSE06, with spin–orbit coupling. The sums are on a k-mesh of 13,440 points, which is filled where there are carriers. HSE06's levels were found at 2,097 distinct points, and give a gap of 1.03 eV. Of the holes, 46% lie in two valleys near k = (0, 0.13, 0), 40% in two valleys near k = (0.09, 0, 0.27), at the same level and 13% in two valleys near k = (1, 0.18, 0), 0.01 eV further from the gap.", "Over all their valleys, the conductivity mass is 0.42 mₑ along b, 0.51 at 11° from the normal to the ab plane and 1.57 at 11° from a, with a harmonic mean of 0.61. The density-of-states mass is 2.33 mₑ, and so the complexity factor is 7.5, which is that mass over the conductivity mass's harmonic mean in all three directions, both unrounded, to the power 3/2. Among the calculated states within 0.1 eV of the edge and the valleys within 0.2 eV, the next band lies at least 0.18 eV lower at the same wavevector.", "HSE06 can misplace one valley against another by 0.1 eV. The assured values, the least that are left with any one moved that far, though none beyond 0.2 eV is moved towards the edge, are 0.88 mₑ for the density-of-states mass and 2.7 for the complexity factor. With such a move either way, of the farther valleys too, or with none, the conductivity mass is estimated at 0.20 to 0.51 mₑ in whichever direction is then lightest, and 1.11 to 2.44 in the heaviest.", "The remaining notes are on the crystal's structure and ground state.", "The crystal lies 14 meV per atom above another structure of this formula, a measured one (COD 9011471) in space group P2_1/c, whose strongest bonds, judged by their lengths, form layers.", "At its size, the gap in r²SCAN+rVV10 is typically 20 to 40% too narrow, by our tests, and can be under half the real one."]}, "run_times": {"this_property": ["HSE06 single point with band energies (10 atoms, 81 k-points, bands at 9 k-points): 3.0 min on 16 vCPUs (AMD EPYC).", "r²SCAN single point with band energies, 2 runs (10 atoms, 24 k-points, bands at 50 k-points): 16 to 17 s each on 4 vCPUs (AMD EPYC).", "r²SCAN+SOC single point with band energies, 70 runs (10 atoms, 24 k-points): from 8 s (bands at 1 k-point) to 73 s (bands at 44 k-points) on 32 vCPUs, summing to 39 min.", "HSE06+SOC single point with band energies, 285 runs (10 atoms, 36 k-points): from 3.8 min (bands at 7 k-points) to 25 min (bands at 8 k-points) on 32 vCPUs, summing to 42 h.", "Together these used 1371 vCPU-hours."]}}